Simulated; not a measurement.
{"material": "amorphous Cu₅₂Mo₄₈", "family": "amorphous metals", "design": {"base": "Cu", "second": "Mo", "second_percent": 48, "third": null, "third_percent": 0, "fourth": null, "fourth_percent": 0}, "nominal_atomic_percent": {"Cu": 52.0, "Mo": 48.0}, "method": "One cell of this glass, which learned potentials quenched from the melt and DFT then relaxed. One cell's values scatter about the glass's. So fast a quench leaves more disorder than a real glass has, and the composition may really crystallise or unmix. VASP then calculated the cells in r²SCAN at one k-point, without spin. A cell counts as relaxed if no force is over 0.15 eV/Å. For the moduli, our DFT code relaxed the atoms of this cell further, to a tolerance of 0.01 eV/Å, in r²SCAN at one k-point, at VASP's volume and with spin treated as in VASP. No atom moved by more than 0.04 Å. Our DFT code then relaxed the atoms again under each of six strains, at ±1%. A cell gives no moduli if an atom then moves by over 0.15 Å. One k-point is coarse for a metal, so a finer mesh could move the moduli either way. The moduli are Voigt's averages, an upper bound. Neighbours are counted within the mean of their solid-angle shells, and their means are over the atoms. The mean bond length averages each kind of bond's median. The formation energy is from the elements' crystals and molecules, whose runs had their own cutoff and k-meshes, with no correction.", "check_against_measurements": {"summary": "Against measurements on amorphous metals, this method's mean error, and its root-mean-square error in a change, were: density 3% high and 9% (31 cases); Young's modulus 9% low and 17% (58 cases, and 2 with no value). Over amorphous materials of all sorts, they were 1% high and 2% for 50 bond lengths, and 1% high and 13% for 53 coordination numbers. No formation energy or thermal conductivity was compared. Magnetisations were compared almost only for alloys rich in Fe, Co and Ni. The spins start parallel, so a dilute alloy can keep a moment here and really be no ferromagnet, as Co₄₅Y₅₅ did, with 0.12 T. Moduli for which DFT relaxed the atoms under strain, as here, weren't compared with measurements. In those that were, a learned potential proposed how the atoms shift, which relaxes them less fully, and so gives stiffer values. So this record's method is probably further below measured moduli, on average, than that comparison shows.", "properties": {"density": {"bar": "missed, with an error in a change of 9%, against a bar of 5.5% and 80% for predicting no change", "least_change_taken_as_resolved": "10%"}, "Young's modulus": {"bar": "unchecked", "least_change_taken_as_resolved": "22%"}}}, "caution": "Some of these results are doubtful; see the notes after them.", "atoms_in_the_cell": {"Cu": 52, "Mo": 48}, "density_g_per_cm3": 9.458, "youngs_modulus_gpa": 112.038, "mean_coordination": 12.58, "mean_bond_length_angstrom": 2.728, "formation_energy_ev_per_atom": 0.302, "bulk_modulus_gpa": 187.223, "shear_modulus_gpa": 40.006, "failures": [], "structure_from_the_learned_potential": {"cubic_cell_side_angstrom": 11.149, "positions_angstrom": {"Cu": [[3.304, 1.421, 1.498], [4.504, 2.736, 7.904], [4.78, 9.742, 10.037], [4.048, 7.551, 5.899], [8.89, 3.969, 5.776], [6.095, 2.674, 9.641], [6.736, 9.326, 8.561], [3.57, 6.685, 8.097], [4.512, 3.173, 5.261], [2.132, 3.116, 6.211], [9.093, 3.314, 8.021], [0.403, 0.675, 2.298], [5.568, 0.231, 8.123], [8.412, 7.967, 6.796], [10.321, 0.94, 7.675], [8.888, 8.921, 4.625], [6.531, 4.5, 4.742], [6.788, 0.446, 10.555], [3.712, 1.198, 6.376], [8.615, 1.616, 6.23], [5.569, 2.156, 0.945], [2.816, 4.418, 8.207], [9.454, 3.916, 3.551], [5.111, 4.602, 0.695], [0.382, 2.814, 3.635], [9.348, 1.656, 2.716], [5.265, 7.443, 9.656], [5.975, 7.217, 7.409], [10.457, 0.628, 4.625], [2.745, 10.249, 0.113], [2.358, 4.273, 4.103], [0.082, 4.812, 5.376], [6.723, 3.155, 6.942], [4.272, 5.632, 4.491], [4.305, 8.931, 7.839], [7.404, 4.584, 9.005], [3.27, 5.825, 2.25], [4.931, 5.055, 6.768], [10.943, 2.485, 5.969], [8.038, 10.509, 6.879], [7.442, 5.564, 6.771], [0.248, 3.934, 7.761], [4.434, 3.628, 2.818], [6.14, 9.982, 3.942], [8.193, 0.003, 4.425], [7.526, 2.361, 4.285], [9.719, 5.757, 7.423], [5.976, 9.416, 6.241], [7.881, 1.28, 8.579], [2.229, 5.752, 6.179], [9.528, 10.185, 2.558], [5.097, 5.001, 9.253]], "Mo": [[1.867, 1.964, 8.677], [6.549, 7.266, 4.819], [9.452, 0.324, 0.318], [9.281, 7.996, 0.261], [10.525, 3.33, 1.11], [1.669, 8.584, 6.983], [10.526, 8.023, 8.969], [2.738, 10.295, 2.76], [1.957, 7.971, 1.608], [1.032, 4.15, 10.2], [10.415, 7.757, 2.809], [8.099, 3.013, 0.022], [2.165, 8.168, 9.851], [0.209, 9.584, 0.582], [9.674, 5.254, 10.096], [3.455, 10.032, 5.231], [7.212, 0.504, 2.068], [10.318, 2.092, 9.91], [1.046, 6.291, 8.509], [6.958, 6.234, 0.095], [0.361, 6.421, 0.351], [10.934, 7.373, 5.775], [1.375, 0.212, 6.27], [2.438, 1.383, 4.014], [4.466, 8.154, 3.304], [2.922, 10.874, 8.381], [0.685, 9.683, 4.13], [0.558, 10.512, 9.257], [8.927, 5.624, 1.588], [6.075, 0.838, 5.697], [5.026, 1.173, 3.526], [7.268, 3.69, 2.182], [5.211, 10.454, 1.449], [8.805, 6.274, 4.329], [0.406, 5.563, 2.886], [8.005, 7.132, 9.164], [1.237, 1.295, 11.064], [10.522, 9.703, 6.63], [3.057, 5.925, 10.678], [6.098, 6.066, 2.624], [4.196, 0.994, 10.214], [3.508, 3.229, 10.474], [4.486, 7.9, 0.862], [7.025, 9.099, 0.008], [2.023, 7.518, 4.226], [1.844, 3.661, 1.513], [7.383, 8.284, 2.352], [9.14, 10.149, 9.351]]}}, "structure_relaxed_by_dft": {"cubic_cell_side_angstrom": 11.157, "positions_angstrom": {"Cu": [[3.256, 1.426, 1.493], [4.542, 2.75, 7.962], [4.765, 9.703, 10.079], [4.035, 7.57, 5.896], [8.846, 3.953, 5.747], [6.115, 2.677, 9.701], [6.73, 9.317, 8.569], [3.564, 6.67, 8.116], [4.498, 3.173, 5.288], [2.082, 3.082, 6.197], [9.104, 3.335, 8.002], [0.47, 0.677, 2.262], [5.579, 0.24, 8.132], [8.435, 7.976, 6.766], [10.374, 1.008, 7.747], [8.944, 8.909, 4.594], [6.553, 4.493, 4.802], [6.753, 0.427, 10.554], [3.714, 1.223, 6.441], [8.619, 1.565, 6.253], [5.531, 2.158, 0.989], [2.816, 4.409, 8.171], [9.478, 3.93, 3.528], [5.141, 4.646, 0.717], [0.396, 2.832, 3.616], [9.368, 1.661, 2.662], [5.327, 7.402, 9.667], [5.971, 7.23, 7.374], [10.488, 0.611, 4.572], [2.711, 10.256, 0.105], [2.377, 4.262, 4.114], [0.053, 4.818, 5.337], [6.747, 3.13, 7.017], [4.293, 5.655, 4.525], [4.296, 8.902, 7.88], [7.432, 4.565, 9.097], [3.317, 5.798, 2.261], [4.955, 5.036, 6.8], [10.889, 2.48, 5.928], [7.977, 10.506, 6.901], [7.461, 5.563, 6.828], [0.262, 3.904, 7.739], [4.416, 3.603, 2.837], [6.116, 9.996, 3.952], [8.195, 11.11, 4.436], [7.562, 2.327, 4.269], [9.766, 5.765, 7.393], [5.888, 9.461, 6.238], [7.918, 1.287, 8.627], [2.2, 5.758, 6.179], [9.574, 10.237, 2.563], [5.133, 5.008, 9.289]], "Mo": [[1.886, 1.974, 8.695], [6.596, 7.326, 4.812], [9.385, 0.254, 0.276], [9.314, 8.04, 0.212], [10.532, 3.35, 1.113], [1.698, 8.614, 6.951], [10.506, 8.063, 8.817], [2.787, 10.223, 2.714], [1.976, 7.926, 1.576], [1.059, 4.152, 10.163], [10.416, 7.792, 2.767], [8.093, 2.949, 0.111], [2.15, 8.166, 9.845], [0.22, 9.56, 0.602], [9.654, 5.294, 10.128], [3.372, 10.076, 5.273], [7.208, 0.493, 2.063], [10.289, 2.179, 9.964], [1.0, 6.3, 8.512], [7.03, 6.264, 0.155], [0.312, 6.418, 0.319], [10.949, 7.41, 5.725], [1.383, 0.272, 6.294], [2.416, 1.386, 4.012], [4.483, 8.153, 3.29], [2.914, 10.818, 8.412], [0.68, 9.65, 4.086], [0.551, 10.509, 9.23], [8.97, 5.631, 1.653], [6.08, 0.879, 5.694], [4.95, 1.125, 3.574], [7.24, 3.7, 2.227], [5.164, 10.495, 1.412], [8.84, 6.275, 4.363], [0.455, 5.575, 2.848], [8.005, 7.123, 9.123], [1.227, 1.307, 11.028], [10.483, 9.798, 6.582], [3.056, 5.918, 10.685], [6.103, 6.027, 2.699], [4.158, 0.995, 10.201], [3.531, 3.279, 10.493], [4.577, 7.794, 0.893], [7.047, 9.108, 0.018], [2.036, 7.492, 4.174], [1.867, 3.714, 1.491], [7.384, 8.382, 2.369], [9.147, 10.109, 9.31]]}}, "notes_on_the_results": {"known_limit": "A later test found that the cells of amorphous Cu₅₂Mo₄₈ have partly unmixed. On average, Cu is 69% of the atoms in a cell's richer half and 33% in the other, where a random mix would give about 60% and 44%. The means over the cells may therefore depend on their size, and needn't be a uniform film's."}, "run_times": ["tight r²SCAN relaxation in our DFT code, 6 runs (100 atoms): 36 to 82 s each on 16 vCPUs (AMD EPYC, Intel Xeon).", "r²SCAN relaxations in our DFT code at a strain of each sign, 22 runs (100 atoms): 56 to 241 s each on 16 vCPUs (AMD EPYC, Intel Xeon)."]}